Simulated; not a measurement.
{"formula": "Mg2CuAu", "space_group": "Fm-3m", "property": "plasma frequency and Fermi velocity", "method": {"name": "r²SCAN", "program": "The DFT code and BoltzTraP2 26.3.1", "known_error": "In our tests on 28 metals, its plasma frequencies missed the measured ones by 13% in the median and were mostly too high, most of all in the magnets Fe and FeSn, at 1.7 and 2.6 times the measured."}, "notes": ["BoltzTraP2 interpolated the bands from 120 irreducible k-points. The sums over the Fermi surface are at 300 K, without spin–orbit coupling. The plasma frequency is Drude's, unscreened. All electrons are taken to have one mean free path λ, which isn't calculated. Correlations that make electrons heavier are left out."], "values": {"plasma_frequency_eV": 8.4, "rms_fermi_velocity_1e5_m_per_s": 12.9, "resistivity_times_mean_free_path_1e-16_ohm_m2": 9.12}, "structure": {"cell": {"a": 6.393}, "sites": [["Mg", "8c", 0.25, 0.25, 0.25], ["Cu", "4a", 0, 0, 0], ["Au", "4b", 0.5, 0.5, 0.5]], "relaxed_in": "r²SCAN", "starting_structure": "a calculated one from the Alexandria database"}, "ground_state": {"method": "r²SCAN", "program": "dft", "energy_above_hull_meV_per_atom": 40, "magnetic_order": "none"}, "notes_on_the_results": {"notes": ["On their own k-mesh, these sums have 0.26 states per eV and atom at the Fermi level."]}, "run_times": {"this_property": ["r²SCAN single point with band energies, 3 runs (4 atoms, 9×9×9 k-mesh): from 6 s (bands at 47 k-points) to 9 s (bands at 320 k-points) on 4 vCPUs (AMD EPYC), summing to 21 s.", "BoltzTraP2, band interpolation and Boltzmann transport, 2 runs (4 atoms, 4 bands): 9 s (47 irreducible k-points) and 9 s (120 irreducible k-points) on 4 vCPUs (Intel Xeon).", "Together these used 2.6 vCPU-minutes."]}}